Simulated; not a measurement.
{"formula": "ScZn12", "space_group": "I4/mmm", "property": "plasma frequency and Fermi velocity", "method": {"name": "r²SCAN", "program": "The DFT code and BoltzTraP2 26.3.1", "known_error": "In our tests on 28 metals, its plasma frequencies missed the measured ones by 13% in the median and were mostly too high, most of all in the magnets Fe and FeSn, at 1.7 and 2.6 times the measured."}, "notes": ["BoltzTraP2 interpolated the bands from 714 irreducible k-points. The sums over the Fermi surface are at 300 K, without spin–orbit coupling. The plasma frequency is Drude's, unscreened. All electrons are taken to have one mean free path λ, which isn't calculated. Correlations that make electrons heavier are left out."], "values": {"plasma_frequency_eV": 5.76, "rms_fermi_velocity_1e5_m_per_s": 10.1, "resistivity_times_mean_free_path_1e-16_ohm_m2": 15.7, "lowest_plasma_frequency_eV": 5.07, "highest_plasma_frequency_eV": 6.95, "resistivity_times_mean_free_path_along_best_axis_1e-16_ohm_m2": 11.0, "resistivity_times_mean_free_path_along_worst_axis_1e-16_ohm_m2": 19.8}, "structure": {"cell": {"a": 8.656, "c": 5.095}, "sites": [["Sc", "2a", 0, 0, 0], ["Zn", "8f", 0.25, 0.25, 0.25], ["Zn", "8i", 0.3519, 0, 0], ["Zn", "8j", 0.2858, 0.5, 0]], "relaxed_in": "r²SCAN", "starting_structure": "a measured one from the Crystallography Open Database"}, "ground_state": {"method": "r²SCAN", "program": "dft", "energy_above_hull_meV_per_atom": 0, "magnetic_order": "none"}, "notes_on_the_results": {"notes": ["The plasma frequency is 5.07 eV in the ab plane and 6.95 along c, with a root mean square of 5.76.", "The resistivity times λ is 19.8 × 10⁻¹⁶ Ω m² in the ab plane and 11.0 along c, with a harmonic mean of 15.7."]}, "run_times": {"this_property": ["r²SCAN single point with band energies (13 atoms, 256 k-points, bands at 51 k-points): 55 s on 4 vCPUs (Intel Xeon).", "r²SCAN single point with band energies, 6 runs (13 atoms, 256 k-points): from 10 s (bands at 120 k-points) to 34 s (bands at 714 k-points) on 16 vCPUs (AMD EPYC), summing to 1.7 min.", "BoltzTraP2, band interpolation and Boltzmann transport, 4 runs (13 atoms, 6 bands): from 11 s (120 irreducible k-points) to 13 s (265 irreducible k-points) on 4 vCPUs (Intel Xeon), summing to 48 s.", "Together these used 35 vCPU-minutes."]}}